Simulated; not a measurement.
{"material": "amorphous Ga₂₇Si₁₉Sb₈Te₄₆", "family": "selector and phase-change alloys", "design": {"base": "Te", "second": "Si", "second_percent": 19, "third": "Ga", "third_percent": 27, "fourth": "Sb", "fourth_percent": 8}, "nominal_atomic_percent": {"Ga": 27.0, "Sb": 8.0, "Si": 19.0, "Te": 46.0}, "method": "One cell of this glass, which learned potentials quenched from the melt and DFT then relaxed. One cell's values scatter about the glass's. The melts were cooled under a load, which was chosen to bring six trial glasses near their measured densities. So fast a quench leaves more disorder than a real glass has, and the composition may really crystallise or unmix. VASP then calculated the cells in r²SCAN+rVV10 at one k-point, without spin. A cell counts as relaxed if no force is over 0.15 eV/Å. A learned potential proposes how the ions follow a strain or a field, and directions in which it slides are pinned. That can leave one cell's modulus a fifth too high. The moduli are Voigt's averages, an upper bound. Neighbours are counted within 0.4 Å of the sum of their covalent radii but not across four-membered rings, and their means are over the atoms. The mean bond length averages each kind of bond's median. The formation energy is from the elements' crystals and molecules, whose runs had their own cutoff and k-meshes, with no correction. The electrons' responses are plain r²SCAN's. The spectrum is of independent electrons on a finer mesh, with the empty bands raised by HSE06's shift. Tauc's line is fitted where α is 100,000 to 400,000 per cm. The index is at 1550 nm, from that spectrum alone. The index leaves out the defects' absorption, below the Tauc gap or under 0.25 eV in r²SCAN. A nearly gapless cell's index can be a fifth from the others'.", "check_against_measurements": {"summary": "Against measurements on chalcogenide films and glasses, this method's mean error, and its root-mean-square error in a change, were: density 3% low and 4% (32 cases, and 1 with no value); Young's modulus 14% low and 20% (32 cases); index 7% high and 11% (18 cases); dielectric constant κ 4% high and 24% (8 cases, and 2 with no value); Tauc gap 22% low and 29% (27 cases). Over amorphous materials of all sorts, they were 1% high and 2% for 50 bond lengths, and 1% high and 13% for 53 coordination numbers. Between like materials the Tauc gap did no better than predicting no change. There were too few cases to judge dielectric constant κ. No formation energy or thermal conductivity was compared.", "properties": {"density": {"bar": "met", "least_change_taken_as_resolved": "10%"}, "Young's modulus": {"bar": "missed, with an error in a change of 20%, against a bar of 13% and 44% for predicting no change", "least_change_taken_as_resolved": "22%"}, "refractive index": {"bar": "missed, with an error in a change of 11%, against a bar of 3.5% and 22% for predicting no change", "least_change_taken_as_resolved": "13%"}, "mean bond length": {"bar": "missed, with an error in a change of 2.7% among films, against a bar of 2% and 22% for predicting no change", "least_change_taken_as_resolved": "4%"}, "mean coordination number": {"bar": "missed, with an error in a change of 13% (15% among films), against a bar of 10% and 69% for predicting no change", "least_change_taken_as_resolved": "17%"}}, "failed": {"Tauc gap, between like materials": "an error in a change of 29%, against a bar of 9% and 24% for predicting no change"}}, "atoms_in_the_cell": {"Ga": 26, "Sb": 8, "Si": 19, "Te": 45}, "density_g_per_cm3": 5.032, "youngs_modulus_gpa": 37.101, "mean_coordination": 3.265, "mean_bond_length_angstrom": 2.619, "formation_energy_ev_per_atom": -0.111, "static_dielectric_constant": 18.221, "refractive_index": 3.596, "tauc_gap_ev": 1.028, "bulk_modulus_gpa": 25.728, "shear_modulus_gpa": 14.727, "electronic_dielectric_constant": 11.457, "hse06_gap_between_levels_at_gamma_ev": 0.868, "failures": [], "structure_from_the_learned_potential": {"cubic_cell_side_angstrom": 14.437, "positions_angstrom": {"Ga": [[12.479, 10.446, 10.87], [7.993, 2.908, 14.165], [3.309, 8.293, 5.64], [6.679, 9.102, 4.517], [0.542, 3.015, 8.877], [7.739, 0.852, 9.507], [3.078, 6.233, 10.776], [9.678, 12.803, 12.112], [9.622, 0.201, 3.266], [4.771, 3.554, 2.196], [2.228, 5.44, 3.545], [9.4, 4.645, 8.197], [12.979, 11.79, 14.292], [6.124, 7.788, 8.687], [7.452, 7.103, 1.079], [13.385, 6.251, 9.644], [13.197, 7.418, 2.001], [4.282, 4.826, 0.227], [6.779, 2.64, 5.502], [6.162, 11.544, 10.524], [3.967, 0.203, 4.883], [10.986, 5.218, 14.017], [10.115, 11.98, 8.359], [0.213, 0.385, 1.262], [4.108, 13.17, 12.754], [7.038, 11.938, 0.779]], "Sb": [[14.019, 13.539, 8.816], [10.888, 8.632, 2.201], [3.696, 5.691, 5.693], [6.018, 4.927, 4.195], [6.21, 1.446, 1.572], [10.031, 6.629, 4.089], [10.31, 8.512, 8.071], [4.205, 0.042, 8.767]], "Si": [[4.175, 14.402, 2.514], [0.194, 0.034, 6.347], [2.537, 14.363, 0.88], [9.86, 1.956, 12.66], [5.126, 10.117, 2.936], [13.797, 7.94, 6.109], [9.681, 0.415, 10.883], [11.0, 1.627, 1.914], [7.439, 1.008, 3.815], [5.399, 12.406, 2.486], [10.854, 12.98, 14.184], [13.178, 14.175, 4.435], [10.803, 3.98, 11.95], [0.576, 8.046, 12.936], [12.278, 6.874, 7.641], [10.317, 8.805, 5.509], [11.33, 0.859, 14.18], [1.118, 6.052, 14.021], [7.497, 6.993, 3.527]], "Te": [[2.94, 11.899, 0.249], [6.513, 9.03, 10.935], [14.143, 6.206, 4.208], [14.252, 11.918, 12.028], [3.543, 12.099, 10.457], [5.177, 5.513, 9.488], [6.896, 13.0, 12.786], [9.878, 10.465, 11.143], [3.549, 1.161, 13.362], [4.37, 2.221, 6.449], [8.622, 2.256, 7.37], [5.971, 9.368, 0.563], [5.564, 1.815, 10.527], [6.948, 12.959, 8.424], [2.446, 4.384, 12.667], [9.208, 5.398, 10.661], [9.506, 12.301, 1.789], [8.048, 6.665, 7.151], [2.758, 9.808, 3.59], [12.698, 10.469, 8.289], [8.717, 10.649, 5.064], [2.281, 2.953, 2.757], [1.479, 0.922, 10.077], [13.477, 5.058, 0.692], [1.351, 8.918, 7.269], [6.43, 13.285, 4.774], [5.316, 9.532, 6.826], [13.692, 1.23, 13.434], [2.813, 6.911, 1.287], [12.822, 7.841, 11.713], [9.755, 3.865, 1.673], [2.683, 8.65, 11.744], [13.936, 12.549, 2.512], [12.583, 9.788, 4.808], [13.162, 3.942, 10.898], [14.435, 9.412, 0.598], [1.366, 5.551, 8.783], [9.775, 7.584, 14.188], [13.265, 1.977, 3.072], [2.265, 13.017, 6.104], [0.372, 2.542, 6.338], [11.48, 0.49, 8.996], [10.924, 13.821, 5.375], [6.708, 5.323, 13.573], [11.619, 4.591, 6.852]]}}, "structure_relaxed_by_dft": {"cubic_cell_side_angstrom": 14.407, "positions_angstrom": {"Ga": [[12.437, 10.443, 10.869], [7.976, 2.81, 14.119], [3.293, 8.309, 5.636], [6.649, 9.045, 4.478], [0.559, 2.997, 8.896], [7.759, 0.825, 9.44], [3.053, 6.187, 10.776], [9.678, 12.757, 12.074], [9.589, 0.198, 3.275], [4.76, 3.552, 2.219], [2.23, 5.461, 3.533], [9.388, 4.627, 8.172], [12.973, 11.781, 14.314], [6.093, 7.773, 8.694], [7.416, 7.04, 1.05], [13.295, 6.242, 9.633], [13.149, 7.431, 1.967], [4.263, 4.78, 0.201], [6.732, 2.654, 5.5], [6.137, 11.523, 10.519], [3.957, 0.207, 4.827], [10.945, 5.189, 14.023], [10.024, 11.853, 8.449], [0.285, 0.538, 1.318], [4.07, 13.104, 12.705], [7.045, 11.861, 0.759]], "Sb": [[14.024, 13.517, 8.859], [10.834, 8.634, 2.172], [3.681, 5.707, 5.701], [5.994, 4.941, 4.199], [6.216, 1.461, 1.572], [10.041, 6.579, 4.056], [10.229, 8.516, 8.021], [4.224, 0.02, 8.68]], "Si": [[4.219, 14.368, 2.437], [0.202, 0.015, 6.344], [2.565, 14.38, 0.83], [9.834, 1.918, 12.621], [5.091, 10.092, 2.928], [13.776, 7.946, 6.112], [9.706, 0.399, 10.817], [10.963, 1.63, 1.902], [7.411, 1.011, 3.823], [5.441, 12.37, 2.491], [10.857, 12.961, 14.152], [13.129, 14.151, 4.433], [10.787, 3.955, 11.946], [0.555, 8.052, 12.897], [12.223, 6.881, 7.61], [10.313, 8.795, 5.438], [11.332, 0.86, 14.137], [1.061, 6.051, 13.993], [7.501, 6.955, 3.496]], "Te": [[2.826, 11.892, 0.221], [6.401, 8.991, 10.975], [14.1, 6.232, 4.191], [14.176, 11.993, 11.987], [3.52, 12.054, 10.4], [5.189, 5.497, 9.526], [6.913, 12.994, 12.768], [9.821, 10.396, 11.112], [3.611, 1.159, 13.253], [4.324, 2.197, 6.451], [8.623, 2.242, 7.306], [5.951, 9.331, 0.534], [5.583, 1.77, 10.497], [6.977, 12.888, 8.386], [2.372, 4.345, 12.648], [9.262, 5.426, 10.626], [9.504, 12.287, 1.767], [8.012, 6.65, 7.153], [2.703, 9.8, 3.573], [12.661, 10.513, 8.274], [8.707, 10.612, 4.869], [2.274, 2.938, 2.792], [1.513, 0.932, 10.125], [13.432, 5.024, 0.751], [1.36, 8.85, 7.342], [6.408, 13.225, 4.796], [5.329, 9.52, 6.819], [13.703, 1.282, 13.45], [2.806, 6.915, 1.26], [12.761, 7.842, 11.705], [9.677, 3.845, 1.676], [2.708, 8.61, 11.735], [14.083, 12.606, 2.543], [12.604, 9.812, 4.787], [13.142, 3.953, 10.916], [0.038, 9.41, 0.601], [1.316, 5.542, 8.793], [9.736, 7.578, 14.148], [13.159, 2.033, 3.149], [2.262, 12.959, 6.055], [0.415, 2.521, 6.353], [11.548, 0.622, 9.017], [10.889, 13.709, 5.359], [6.702, 5.196, 13.526], [11.592, 4.592, 6.792]]}}, "run_times": ["melt and quench on a learned NEP in LAMMPS, and an anneal on PET-MAD-S 1.6, 6 runs (98 to 102 atoms): 966 to 1,303 s each on 4 vCPUs (AMD EPYC, Intel Xeon).", "r²SCAN+rVV10 relaxation in VASP, 6 runs (98 to 102 atoms): 308 to 1,407 s each on 16 vCPUs (AMD EPYC, Intel Xeon).", "r²SCAN response to a field in VASP, 3 runs (98 to 102 atoms): 1,467 to 2,914 s each on 16 vCPUs (AMD EPYC, Intel Xeon).", "r²SCAN+rVV10 elastic constants in VASP, 6 runs (98 to 102 atoms): 600 to 1,476 s each on 16 vCPUs (AMD EPYC, Intel Xeon).", "HSE06 levels in VASP, 4 runs (98 to 102 atoms): 138 to 203 s each on 16 vCPUs (AMD EPYC, Intel Xeon).", "r²SCAN optical spectrum in VASP, 4 runs (98 to 102 atoms): 424 to 603 s each on 16 vCPUs (AMD EPYC).", "r²SCAN+rVV10 force constants in VASP, 2 runs (98 to 102 atoms): 377 to 485 s each on 16 vCPUs (AMD EPYC, Intel Xeon).", "r²SCAN response to a field in VASP, with no result: 56 s on 16 vCPUs (Intel Xeon)."]}